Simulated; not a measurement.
{"formula": "MnNbTe2", "space_group": "Cmce", "property": "one free layer's structure and bands, and the energy to peel it off the crystal", "method": {"name": "r²SCAN+rVV10", "program": "dft", "known_error": "Layers with moments or a Hubbard U are all but untested against measurement, and in our tests of r²SCAN+rVV10 on others its exfoliation energies lay within the wide scatter of measurements for three crystals and 35% under the one measurement for a fourth, and of gapless layers only graphene has been compared, whose work function it put 0.3 eV too low."}, "notes": ["The layer's values leave out spin–orbit coupling.", "The free layer keeps the order of spins that it has within the crystal, though the crystal as a whole is antiferromagnetic, and no other was tried.", "r²SCAN can give a metal moments that the real one lacks, so the layer's may be false, and so may the bands that it has with them.", "The shortest contact between the crystal's layers is Te–Te.", "The layer was relaxed with about 14 Å of vacuum between its images, keeping its symmetry, and wasn't tested for distortions or unstable vibrations. Its cell is converged to about 0.3% by its stress, with any steps made between relaxations in fixed cells.", "The space group and the ground state are the bulk crystal's, as are the sizes of the errors in the later notes, though their warnings about the method hold for the layer too.", "The remaining notes are on the crystal's structure and ground state.", "r²SCAN+rVV10 can give a metal moments that are too large, or that the real one lacks, and can choose the wrong order."], "caution": "Some of these results are doubtful; see the notes after them.", "values": {"exfoliation_energy_meV_per_Å2": 22.6, "exfoliation_energy_meV_per_atom": 75, "exfoliation_energy_from_a_better_stacking_meV_per_Å2": 22.8, "layer_band_gap_eV": 0.0, "layer_states_at_fermi_level_per_eV_per_atom": 0.26, "layer_band_overlap_eV": 0.55, "layer_work_function_eV": 4.47, "layer_magnetic_order": "ferrimagnetic", "layer_net_moment_μB_per_formula_unit": 2.74, "layer_thickness_between_outermost_nuclei_Å": 4.87, "layer_strain_when_freed_percent": {"least": 0.0, "greatest": 0.3}, "layer_spacing_in_the_crystal_Å": 7.44, "shortest_contact_between_layers_Å": 4.01}, "structure": {"free_layer": {"layer_group_in_its_standard_setting": "pman", "cell": {"a": 6.39, "b": 8.346, "gamma": 90.0}, "columns": ["element", "x", "y", "height_Å", "moment_within_its_sphere_μB"], "atoms": [["Mn", 0.1487, 0.0, -1.013, 3.48], ["Mn", 0.3513, 0.5, -1.013, 3.48], ["Mn", 0.6487, 0.5, 1.013, 3.48], ["Mn", 0.8513, 0.0, 1.013, 3.48], ["Nb", 0.0, 0.2769, 0.0, -0.67], ["Nb", 0.0, 0.7231, 0.0, -0.67], ["Nb", 0.5, 0.2231, 0.0, -0.67], ["Nb", 0.5, 0.7769, 0.0, -0.67], ["Te", 0.25, 0.25, -2.437, 0.0], ["Te", 0.25, 0.75, -2.437, 0.0], ["Te", 0.7344, 0.0, -1.566, 0.01], ["Te", 0.7656, 0.5, -1.566, 0.01], ["Te", 0.2344, 0.5, 1.566, 0.01], ["Te", 0.2656, 0.0, 1.566, 0.01], ["Te", 0.75, 0.25, 2.437, 0.0], ["Te", 0.75, 0.75, 2.437, 0.0]], "relaxed_in": "r²SCAN+rVV10"}, "bulk_crystal": {"cell": {"a": 8.348, "b": 14.871, "c": 6.372}, "sites": [["Mn", "8f", 0, 0.0685, 0.149], ["Nb", "8d", 0.276, 0, 0], ["Te", "8e", 0.25, 0.1645, 0.25], ["Te", "8f", 0, 0.1052, 0.735]], "relaxed_in": "r²SCAN+rVV10", "starting_structure": "a guess, made by putting other elements into another crystal's structure, and relaxing or resizing it with learned potentials"}}, "ground_state": {"method": "r²SCAN+rVV10", "program": "dft", "energy_above_hull_meV_per_atom": 90, "magnetic_order": "antiferromagnetic", "kind_of_order_is_decided_in_this_method": false}, "notes_on_the_results": {"notes": ["By an estimate from runs of rigid layers, the crystal would gain 0.3 meV/Å² by sliding its layers to another stacking.", "The layer's bands overlap only slightly, and the method makes gaps too narrow, so the real layer may have one.", "The remaining notes are on the crystal's structure and ground state.", "The crystal's relaxation began in space group P2_1/c with 16 atoms in the primitive cell, and ended within 0.03 Å of the higher symmetry of space group Cmce.", "The magnetic order is undecided, since the lowest states are too close to rank with confidence."]}, "run_times": {"this_property": ["r²SCAN+rVV10 single point, 9 runs (spin-polarised): from 41 s (16 atoms, 63 k-points, cell with vacuum) to 10 min (32 atoms, 315 k-points) on 16 vCPUs, summing to 49 min.", "r²SCAN+rVV10 relaxation in a fixed cell, 4 runs (16 atoms, 63 k-points, spin-polarised, cell with vacuum): from 29 s (5 steps) to 82 s (4 steps) on 16 vCPUs, summing to 4.0 min.", "r²SCAN+rVV10 single point with band energies, 3 runs (16 atoms, 63 k-points, spin-polarised, cell with vacuum): from 36 s (bands at 39 k-points) to 2.4 min (bands at 64 k-points) on 16 vCPUs, summing to 5.0 min.", "Together these used 15 vCPU-hours."]}}